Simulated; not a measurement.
{"formula": "Ac3Cu2AlO9", "space_group": "P-3m1", "property": "relaxed structure and formation energy", "method": {"name": "r²SCAN", "program": "dft", "known_error": "On oxides and halides in our tests, it missed measured formation enthalpies by 0.07 eV per atom and volumes by 1% on average."}, "notes": ["A learned potential took the relaxation's first steps, and DFT finished it. No distortion of lower symmetry was looked for, except any that an order of spins or orbitals brings, so the crystal may be unstable against one.", "The values with spin–orbit coupling rest on a further run, with no atom moved and the spins started along c. All the others leave it out.", "The hull is built from a list of measured and predicted phases of these elements, in the same method. Most of those were relaxed by a learned potential and then loosely by DFT, which in a few left the potential's cell as it was.", "In our tests the cohesive energies of 22 transition metals missed by 0.4 eV per atom on average, and a compound carries its elements' errors in proportion.", "A label such as Ac1 counts that element's sites, in the structure's order.", "The formation energy is relative to fcc Cu, fcc Al, fcc Ac and O₂ molecules.", "Our list of phases has no other structure of this formula, so none was compared.", "Actinium has no stable isotope, so this crystal is radioactive.", "r²SCAN can choose the wrong magnetic order, or give one to a crystal that really has none."], "caution": "Some of these results are doubtful; see the notes after them.", "structure": {"cell": {"a": 5.52, "c": 6.749}, "sites": [["Cu", "2d", "1/3", "2/3", 0.3308], ["Al", "1a", 0, 0, 0], ["Ac", "1b", 0, 0, 0.5], ["Ac", "2d", "1/3", "2/3", 0.8339], ["O", "3f", 0.5, 0, 0.5], ["O", "6i", 0.1631, 0.8369, 0.1625]], "relaxed_in": "r²SCAN", "before_relaxation": {"source": "a calculated one from the Alexandria database", "space_group": "P-3m1", "cell": {"a": 5.564, "c": 6.787}, "sites": [["Cu", "2d", "1/3", "2/3", 0.3315], ["Al", "1a", 0, 0, 0], ["Ac", "1b", 0, 0, 0.5], ["Ac", "2d", "1/3", "2/3", 0.8347], ["O", "3f", 0.5, 0, 0.5], ["O", "6i", 0.1626, 0.8374, 0.162]]}}, "values": {"formation_energy_eV_per_atom": -2.689, "energy_above_hull_meV_per_atom": 28, "cohesive_energy_eV_per_atom": 5.86, "band_gap_eV": 0.6, "gap_is_direct": false, "least_direct_gap_eV": 0.76, "density_g_per_cm3": 9.13, "volume_Å3_per_atom": 11.87, "magnetic_order": "antiferromagnetic", "kind_of_order_is_decided_in_this_method": true, "net_moment_μB_per_formula_unit": 0.0, "formation_energy_with_spin_orbit_eV_per_atom": -2.684, "band_gap_with_spin_orbit_eV": 0.53, "dimensions_of_bonding": 3, "is_polar": false, "nearest_neighbours_Å": {"Al–O": 1.91, "Cu–O": 1.96, "Ac–O": 2.75}, "neighbours": {"Cu": "6 O (3 at 1.96 and 3 at 1.98 Å) [CuO₆ octahedron]", "Al": "6 O at 1.91 Å [AlO₆ octahedron]", "Ac1": "12 O at 2.76 Å [AcO₁₂ cuboctahedron]", "Ac2": "12 O (3 at 2.75 and 9 at 2.76 Å) [AcO₁₂ cuboctahedron]", "O1": "2 Cu at 1.96 Å (180° apart) and 4 Ac at 2.76 Å", "O2": "1 Al at 1.91 Å, 1 Cu at 1.98 Å (Al–O–Cu 180°) and 4 Ac (1 at 2.75 and 3 at 2.76 Å)"}, "shortest_distances_of_other_pairs_Å": {"Cu–Ac": 3.35, "Al–Ac": 3.37, "Cu–Al": 3.89, "Ac–Ac": 3.9, "Cu–Cu": 3.92}, "lowest_mixture_of_other_formulas": [{"formula": "AcCuO3", "space_group": "Pm-3m", "share_of_atoms": 0.667, "formation_energy_eV_per_atom": -2.277, "structure_is_from": "the Materials Project"}, {"formula": "AcAlO3", "space_group": "Pm-3m", "share_of_atoms": 0.333, "formation_energy_eV_per_atom": -3.597, "structure_is_from": "the Materials Project"}], "energy_above_that_mixture_meV_per_atom": 28}, "notes_on_the_results": {"notes": ["Through its 6 O, Cu shares faces with 8 Ac, and corners with 3 Cu (Cu–O–Cu 180°) and 3 Al. Through its 6 O, Al shares faces with 8 Ac, and corners with 6 Cu. Through its 12 O, Ac1 shares faces with 6 Cu, 2 Al and 6 Ac, and corners with 12 Ac. Through its 12 O, Ac2 shares faces with 5 Cu, 3 Al and 6 Ac, and corners with 12 Ac.", "The band gap is indirect, from A to L. The least direct gap lies at L.", "Without a U, the gap in r²SCAN of a compound with moments on an open d shell can be several times too narrow."]}, "run_times": {"relaxation_and_ground_state": ["The learned potential PET-MAD, first guess at the structure, which DFT may not use (15 atoms): 9 s on 4 vCPUs (AMD EPYC).", "r²SCAN single point, 8 runs (15 atoms): from 15 s (135 k-points, light settings) to 78 s (135 k-points, spin-polarised, light settings) on 4 vCPUs (Intel Xeon), summing to 6.1 min.", "r²SCAN single point, 7 runs (spin-polarised): from 9 s to 3.6 min (both of those: 30 atoms, 72 k-points, light settings) on 16 vCPUs, summing to 9.8 min.", "r²SCAN relaxation, 4 runs (15 atoms): from 27 s (288 k-points, 6 steps) to 2.1 min (288 k-points, spin-polarised, 6 steps) on 16 vCPUs, summing to 5.4 min.", "r²SCAN single point with band energies, 2 runs (15 atoms, 288 k-points, spin-polarised): 64 s (bands at 23 k-points) and 93 s (bands at 104 k-points) on 16 vCPUs (Intel Xeon).", "r²SCAN single point with band energies (15 atoms, 100 k-points, bands at 10 k-points, spin-polarised): 89 s on 4 vCPUs (Intel Xeon).", "r²SCAN+SOC single point with band energies (15 atoms, 100 k-points, bands at 10 k-points): 1.8 min on 16 vCPUs (Intel Xeon).", "Together these used 5.7 vCPU-hours."]}}